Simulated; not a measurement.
{"formula": "BaHg6", "space_group": "Pnma", "property": "Bader charges", "method": {"name": "r²SCAN, with Bader's analysis of the density", "program": "our DFT code", "known_error": "In our tests on over 100 crystals, our DFT code's and VASP's mean charges of an element differed by 0.01 e in the median, and by about 0.3 e at most, in perchlorates, where our DFT code's match a calculation with all the electrons."}, "notes": ["Sites are numbered by element in the order of the structure's list, and are given only where an element's atoms differ by 0.05 e or more.", "A Bader charge is not an oxidation state: in a salt it's usually smaller, and in an alloy it also counts how the atoms share the space.", "Our own script averages the atoms' charges, and gives any maximum of the density on a bond between two like atoms of a non-metal or metalloid to those atoms.", "Electrons between the atoms, as in an electride, count as an atom's unless the density has a maximum there.", "The values leave out spin–orbit coupling."], "values": {"mean_charges_e": {"Ba": 1.37, "Hg": -0.23}, "charges_of_unlike_sites_e": {"Hg1": -0.22, "Hg2": -0.27, "Hg3": -0.27, "Hg4": -0.19, "Hg5": -0.16, "Hg6": -0.27}, "mean_basin_volumes_Å3": {"Ba": 28.1, "Hg": 27.7}}, "structure": {"cell": {"a": 13.733, "b": 5.393, "c": 10.491}, "sites": [["Ba", "4c", 0.1835, 0.25, 0.1275], ["Hg", "4c", 0.1582, 0.25, 0.488], ["Hg", "4c", 0.1863, 0.25, 0.7641], ["Hg", "4c", 0.3655, 0.25, 0.386], ["Hg", "4c", 0.3981, 0.25, 0.857], ["Hg", "4c", 0.4585, 0.25, 0.1315], ["Hg", "4c", 0.4938, 0.25, 0.6073]], "relaxed_in": "r²SCAN", "starting_structure": "a calculated one from the Materials Project"}, "ground_state": {"method": "r²SCAN", "program": "our DFT code", "energy_above_hull_meV_per_atom": 0, "magnetic_order": "none"}, "run_times": {"this_property": ["Our DFT code, r²SCAN single point with Bader charges (28 atoms, 120 k-points): 55 s on 16 vCPUs (Intel Xeon)."]}}